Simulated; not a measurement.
{"formula": "EuMo6S8", "space_group": "P-1", "property": "band gap", "method": {"name": "HSE06, without phonons or spin–orbit coupling", "program": "dft", "known_error": "In our tests HSE06 left no gap in two magnets that are measured to have one of about 1 eV or more."}, "notes": ["The calculation keeps the crystal's symmetry, so it could miss a gap that needs orbitals or charges to order, or atoms to pair.", "The remaining notes are on the crystal's structure and ground state.", "The crystal's structure is within 0.1 Å of space group R-3.", "r²SCAN puts Eu's filled 4f levels too high, which narrows the gap of a compound of divalent Eu or closes it, and its volume can be 5% too small.", "r²SCAN can choose the wrong magnetic order in a metal."], "caution": "The crystal's structure or ground state is in some doubt; see the notes after the results.", "structure": {"cell": {"a": 6.532, "b": 6.577, "c": 6.586, "alpha": 89.37, "beta": 89.4, "gamma": 88.88}, "sites": [["Eu", "1a", 0, 0, 0], ["Mo", "2i", 0.233, 0.561, 0.42], ["Mo", "2i", 0.4189, 0.23, 0.5615], ["Mo", "2i", 0.4376, 0.5815, 0.7697], ["S", "2i", 0.1262, 0.3791, 0.7446], ["S", "2i", 0.2463, 0.2412, 0.2441], ["S", "2i", 0.2561, 0.8751, 0.6224], ["S", "2i", 0.3788, 0.7423, 0.1262]], "relaxed_in": "r²SCAN", "starting_structure": "a measured one from the Crystallography Open Database"}, "values": {"band_gap_eV": 0.0}, "ground_state": {"method": "r²SCAN", "program": "dft", "energy_above_hull_meV_per_atom": 0, "band_gap_eV": 0.0, "magnetic_order": "ferromagnetic", "kind_of_order_is_decided_in_this_method": false}, "notes_on_the_results": {"notes": ["The bands touch, cross or nearly do, so any gap is under 0.05 eV.", "The band edges aren't followed once the gap has closed, so how far the bands overlap or have crossed is unknown.", "It isn't counted as a half-metal in HSE06: the majority spin has a gap of 0.08 eV, but the Fermi level lies at or beyond its lower edge.", "The remaining notes are on the crystal's structure and ground state.", "The magnetic order is undecided, since the lowest states are too close to rank with confidence.", "The ground state's Fermi level lies about 0.4 eV below a gap of about 1.1 eV, with 2 holes between them for every 15 atoms."]}, "run_times": {"this_property": ["HSE06 single point with band energies, 2 runs (15 atoms, 48 k-points, bands at 16 k-points, spin-polarised): 18 to 23 min each on 16 vCPUs (AMD EPYC).", "PBEsol+U single point, 5 runs (15 atoms, 12 k-points, spin-polarised): 11 to 41 s each on 4 vCPUs (AMD EPYC), summing to 1.9 min.", "PBEsol+U search for the lowest filling of the orbitals (15 atoms, 12 k-points, spin-polarised, light settings): 77 s on 4 vCPUs (AMD EPYC).", "PBEsol+U single point (15 atoms, 12 k-points, spin-polarised): 1.9 min on 4 vCPUs (AMD EPYC).", "Together these used 11 vCPU-hours."]}}